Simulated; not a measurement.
{"material": "Cd on InAlP₂(001)", "family": "semiconductors under one contact", "design": {"semiconductor": "InAlP2", "face": "(001)", "contact": "Cd"}, "name": "Cd on InAlP₂(001)", "semiconductor": "InAlP2", "semiconductor_face": "(001)", "contact": "Cd", "contact_structure": "hcp", "contact_space_group": "P6_3/mmc", "spin": "none, so any magnetic order is left out", "terminating_element": null, "segregated_element": null, "method": "Periodic cells of alternating semiconductor and contact, each with two interfaces and its own orientation of the contact, which takes the strain. The learned potential PET-MAD chose each cell's endings and arrangement. Our DFT code then relaxed all but the semiconductor's middle in r²SCAN (PAW, 480 eV). A barrier joins r²SCAN's Fermi level to the bulk's HSE06 band edges through the electrostatic potential in that middle, with spin–orbit coupling in the valence edge. It and the interface energy are means of the cell's two interfaces. The interface energy is against the bulk semiconductor and the strained contact, whose strain energy is the learned potential's, at the chemical potentials given, which are in the middle of any range that is left free, and against the pure element for any added atoms. That with no reservoir has each cell at the potentials that favour it least, of those that the two crystals allow with the difference between the two mixed elements held as given. A relaxation has settled once its forces are under 0.12 eV/Å and the next step promises under 0.03 eV, or once they are under 0.35 eV/Å and two steps have gained under 0.03 eV.", "check_against_measurements": {"summary": "The calculated electron barriers were compared with 84 published values, for cleanly laid metals and a few silicides on 16 semiconductors, and their difference between two semiconductors under one contact was 0.42 eV off (root mean square), or 0.38 eV without two partly finished cases. Diamond, SiC, GaN and ZnO were then set aside, as their barriers had been 0.6 to 1.2 eV off in separate checks of changing the contact, and on the other eleven it was 0.30 eV off, against 0.58 eV for predicting none, with barriers that were 0.16 eV too low on average, and nearly 0.4 eV on ZnS, ZnTe and CdTe. The difference between two contacts on one III–V crystal was worse than predicting none, and so was that between two nitrides or other such compounds on Si or Ge. On Ge, counting a later comparison, six of the seven contacts that were calculated under 0.35 eV measure 0.49 to 0.60. The ordered alloys, InAs, GaSb, AlSb, AlP, BP, BAs, BeTe, CdSe, the polar faces of CdS, compound contacts on any of these but Si and Ge, hole barriers, interface energies and the effect of changing the face are unchecked.", "properties": {"electron barrier": {"bar": "missed, with an error in a change of 0.42 eV, against a bar of 0.40 and 1.50 for predicting no change, once two partly finished cases are counted", "least_change_taken_as_resolved": "0.45 eV"}}, "failed": {"a barrier's change between two contacts on one III–V crystal": "an error in a change of 0.22 eV, against a bar of 0.40 and 0.17 for predicting no change", "a barrier's change between two nitrides or other such compounds on Si or Ge": "an error in a change of 0.36 eV, against a bar of 0.40 and 0.26 for predicting no change"}}, "notes": ["every interface is clean and at 0 K; the search lets the outer 3 to 4 Å of each crystal mix, which for a reactive metal can take up most or all of the contact, as that may be only 11 Å thick", "the search is short and can miss the lowest arrangement, and the barriers have no image lowering or band bending", "the k-mesh is shifted to leave out the zone's centre, so states at a band's very edge aren't sampled; a negative barrier means that the Fermi level lies in the band, and its size is rough", "VASP supplied the band edges' small steps from the k-mesh to the true extrema, and the spin–orbit shift", "the two mixed elements' chemical potentials differ as the energies of formation of InP and AlP do, or as nearly as the contact allows", "InAlP₂ is an ordered crystal, which stands for the alloy with equal parts"], "caution": "Some of these results are doubtful; see the notes after them.", "electron_barrier_eV": 1.56, "hole_barrier_eV": 0.67, "hse06_band_gap_eV": 2.23, "interface_energy_J_per_m2": 0.49, "interface_energy_with_no_reservoir_J_per_m2": 0.67, "values_are": "means over the cells", "cells_without_a_result": 0, "barrier_standard_error_eV": 0.07, "barrier_standard_error_is": "from the 0.14 eV by which such a contact's cells usually scatter", "chemical_potentials_against_the_elements_eV": {"In": -0.36, "Al": -1.1, "P": -0.36, "Cd": 0.0}, "cells": [{"contact_face": "(0001)", "contact_strains_percent": [1.2, -2.6], "area_angstrom2": 112.7, "formula": "Al28Cd59In28P62", "electron_barrier_eV": 1.44, "hole_barrier_eV": 0.79, "interface_energy_J_per_m2": 0.53, "rough_electron_barriers_at_the_semiconductors_upper_and_lower_faces_from_the_field_in_its_middle_eV": [1.62, 1.26], "k_mesh": [4, 2, 1], "largest_force_eV_per_angstrom": 0.041, "relaxation_settled": true, "thickest_mixed_layer_angstrom": 0.0, "contact_atoms": 59, "contact_atoms_over_3.6_angstrom_from_the_semiconductors": 45, "structure_from_the_learned_potential": {"lattice_angstrom": [[4.012, 8.024, 0.0], [-12.035, 4.012, 0.0], [1.364, -4.541, 36.335]], "species": ["Cd", "Cd", "Cd", "Cd", "Cd", "Cd", "Cd", "Cd", "Cd", "Cd", "Cd", "Cd", "Cd", "Cd", "Cd", "Cd", "Cd", "Cd", "Cd", "Cd", "Cd", "Cd", "P", "P", "P", "P", "P", "P", "In", "In", "In", "In", "In", "In", "In", "P", "P", "P", "P", "P", "P", "P", "Al", "Al", "Al", "Al", "Al", "Al", "Al", "P", "P", "P", "P", "P", "P", "P", "In", "In", "In", "In", "In", "In", "In", "P", "P", "P", "P", "P", "P", "P", "Al", "Al", "Al", "Al", "Al", "Al", "Al", "P", "P", "P", "P", "P", "P", "P", "In", "In", "In", "In", "In", "In", "In", "P", "P", "P", "P", "P", "P", "P", "Al", "Al", "Al", "Al", "Al", "Al", "Al", "P", "P", "P", "P", "P", "P", "P", "In", "In", "In", "In", "In", "In", "In", "P", "P", "P", "P", "P", "P", "P", "Al", "Al", "Al", "Al", "Al", "Al", "Al", "P", "P", "P", "P", "P", "P", "P", "Cd", "Cd", "Cd", "Cd", "Cd", "Cd", "Cd", "Cd", "Cd", "Cd", "Cd", "Cd", "Cd", "Cd", "Cd", "Cd", "Cd", "Cd", "Cd", "Cd", "Cd", "Cd", "Cd", "Cd", "Cd", "Cd", "Cd", "Cd", "Cd", "Cd", "Cd", "Cd", "Cd", "Cd", "Cd", "Cd", "Cd"], "cartesian_positions_angstrom": [[0.138, 8.3, -15.719], [-8.802, 7.47, -15.558], [0.318, 3.197, -15.534], [-2.817, 8.058, -15.494], [-4.173, 5.424, -15.404], [-5.531, 2.67, -15.259], [-7.415, 10.21, -15.108], [-0.986, 0.565, -15.056], [-7.112, 5.118, -15.051], [-5.838, 7.763, -15.049], [-1.242, 5.689, -15.005], [-4.448, 10.469, -14.924], [-2.591, 2.949, -15.044], [1.704, 5.884, -14.823], [-10.065, 4.935, -14.705], [-8.024, 8.205, -12.797], [-4.308, 3.94, -12.788], [0.28, 7.793, -12.841], [-3.901, 8.32, -12.756], [-0.1, 4.05, -12.73], [-11.429, 3.952, -12.251], [-8.674, 4.047, -12.202], [-1.802, 8.075, -11.449], [-2.208, 3.981, -11.394], [-10.049, 7.787, -11.384], [-6.339, 4.13, -11.349], [-5.978, 8.286, -11.353], [2.305, 7.917, -11.347], [-2.028, 6.047, -9.91], [-6.007, 2.06, -9.869], [-2.001, 1.96, -9.863], [-6.05, 6.19, -9.853], [2.041, 5.853, -9.844], [-10.027, 5.735, -9.809], [-6.013, 10.339, -9.792], [-0.01, 6.005, -8.334], [-4.018, 6.049, -8.318], [-4.008, 2.01, -8.299], [-0.01, 1.986, -8.276], [-3.987, 10.055, -8.273], [-8.023, 6.028, -8.257], [-8.021, 10.033, -8.252], [-0.011, 8.015, -7.021], [-3.994, 4.029, -7.02], [0.006, 4.02, -7.011], [-4.018, 8.033, -7.0], [-8.022, 8.028, -6.97], [-7.985, 4.022, -6.97], [3.984, 8.024, -6.965], [-10.023, 4.011, -5.695], [2.0, 4.018, -5.689], [-5.983, 4.014, -5.684], [-6.012, 8.02, -5.685], [1.979, 8.023, -5.684], [-1.996, 4.013, -5.703], [-2.008, 8.022, -5.701], [-6.018, 10.03, -4.14], [-10.03, 6.018, -4.14], [-2.006, 10.03, -4.14], [-6.018, 6.018, -4.14], [2.006, 6.018, -4.14], [-2.006, 2.006, -4.14], [-2.006, 6.018, -4.14], [-4.012, 10.03, -2.588], [-8.024, 6.018, -2.588], [-4.012, 2.006, -2.588], [-4.012, 6.018, -2.588], [-8.024, 10.03, -2.588], [0.0, 2.006, -2.588], [0.0, 6.018, -2.588], [-8.024, 4.012, -1.294], [-8.024, 8.024, -1.294], [-4.012, 4.012, -1.294], [-4.012, 8.024, -1.294], [0.0, 0.0, -1.294], [0.0, 4.012, -1.294], [0.0, 8.024, -1.294], [-10.03, 4.012, 0.0], [2.006, 4.012, 0.0], [-6.018, 4.012, 0.0], [-6.018, 8.024, 0.0], [2.006, 8.024, 0.0], [-2.006, 4.012, 0.0], [-2.006, 8.024, 0.0], [-6.018, 10.03, 1.552], [-10.03, 6.018, 1.552], [-2.006, 10.03, 1.552], [-6.018, 6.018, 1.552], [2.006, 6.018, 1.552], [-2.006, 2.006, 1.552], [-2.006, 6.018, 1.552], [-4.012, 10.03, 3.104], [-8.024, 6.018, 3.104], [-4.012, 2.006, 3.104], [-4.012, 6.018, 3.104], [-8.024, 10.03, 3.104], [0.0, 2.006, 3.104], [0.0, 6.018, 3.104], [-8.024, 4.012, 4.398], [-8.024, 8.024, 4.398], [-4.012, 4.012, 4.398], [-4.012, 8.024, 4.398], [0.0, 0.0, 4.398], [0.0, 4.012, 4.398], [0.0, 8.024, 4.398], [-10.028, 4.003, 5.684], [2.005, 3.999, 5.688], [-6.018, 4.003, 5.687], [-6.017, 8.017, 5.689], [2.004, 8.022, 5.685], [-2.005, 4.002, 5.687], [-2.006, 8.025, 5.686], [-2.009, 6.015, 7.246], [2.001, 6.012, 7.247], [-6.009, 10.025, 7.258], [-10.04, 6.004, 7.259], [-6.016, 2.002, 7.264], [-2.014, 1.999, 7.263], [-6.026, 6.009, 7.258], [-8.025, 10.015, 8.788], [-0.005, 6.02, 8.788], [-4.011, 6.007, 8.796], [-8.032, 6.0, 8.806], [-4.008, 10.012, 8.817], [-0.009, 1.971, 8.81], [-4.015, 2.009, 8.821], [-0.014, 4.001, 10.077], [-8.021, 8.017, 10.098], [-4.002, 7.996, 10.12], [0.011, 8.018, 10.118], [-8.024, 3.998, 10.127], [-4.017, 4.021, 10.131], [-8.029, 11.994, 10.13], [-6.018, 7.993, 11.389], [1.991, 4.026, 11.347], [-1.993, 7.993, 11.406], [-1.998, 4.0, 11.395], [-6.024, 4.034, 11.434], [-10.03, 3.967, 11.42], [2.003, 7.987, 11.437], [-10.166, 6.032, 12.784], [-1.952, 10.005, 12.842], [-1.823, 5.991, 12.89], [-6.157, 6.029, 12.94], [-5.95, 9.983, 12.888], [1.848, 5.97, 12.909], [-1.929, 2.0, 12.87], [0.136, 1.042, 15.005], [-7.57, 8.059, 15.038], [-4.353, 3.315, 15.052], [-4.644, 8.319, 15.19], [-0.076, 6.207, 15.273], [-7.329, 3.003, 15.31], [1.52, 3.794, 15.219], [-8.905, 5.384, 15.41], [-1.422, 3.545, 15.392], [-1.726, 8.573, 15.444], [1.205, 8.859, 15.476], [-3.096, 5.926, 15.613], [2.909, 6.473, 15.624], [-6.236, 10.762, 15.653], [-5.978, 5.655, 15.817], [-9.022, 7.088, 18.06], [-7.729, 9.717, 18.238], [1.356, 5.492, 18.144], [-1.574, 5.215, 18.215], [-10.384, 4.456, 18.294], [2.74, 8.157, 18.339], [-0.25, 7.876, 18.229], [-3.186, 7.612, 18.469], [-6.1, 7.36, 18.47], [0.025, 2.761, 18.01], [-2.942, 2.531, 18.165], [-5.844, 2.27, 18.12], [-4.771, 9.977, 18.155], [-4.494, 4.924, 18.517], [-7.459, 4.688, 18.294]]}, "structure_relaxed_in_r2scan": {"lattice_angstrom": [[4.012, 8.024, 0.0], [-12.035, 4.012, 0.0], [1.409, -4.542, 36.209]], "species": ["Cd", "Cd", "Cd", "Cd", "Cd", "Cd", "Cd", "Cd", "Cd", "Cd", "Cd", "Cd", "Cd", "Cd", "Cd", "Cd", "Cd", "Cd", "Cd", "Cd", "Cd", "Cd", "P", "P", "P", "P", "P", "P", "In", "In", "In", "In", "In", "In", "In", "P", "P", "P", "P", "P", "P", "P", "Al", "Al", "Al", "Al", "Al", "Al", "Al", "P", "P", "P", "P", "P", "P", "P", "In", "In", "In", "In", "In", "In", "In", "P", "P", "P", "P", "P", "P", "P", "Al", "Al", "Al", "Al", "Al", "Al", "Al", "P", "P", "P", "P", "P", "P", "P", "In", "In", "In", "In", "In", "In", "In", "P", "P", "P", "P", "P", "P", "P", "Al", "Al", "Al", "Al", "Al", "Al", "Al", "P", "P", "P", "P", "P", "P", "P", "In", "In", "In", "In", "In", "In", "In", "P", "P", "P", "P", "P", "P", "P", "Al", "Al", "Al", "Al", "Al", "Al", "Al", "P", "P", "P", "P", "P", "P", "P", "Cd", "Cd", "Cd", "Cd", "Cd", "Cd", "Cd", "Cd", "Cd", "Cd", "Cd", "Cd", "Cd", "Cd", "Cd", "Cd", "Cd", "Cd", "Cd", "Cd", "Cd", "Cd", "Cd", "Cd", "Cd", "Cd", "Cd", "Cd", "Cd", "Cd", "Cd", "Cd", "Cd", "Cd", "Cd", "Cd", "Cd"], "cartesian_positions_angstrom": [[0.117, 8.288, -15.672], [-8.787, 7.439, -15.538], [0.324, 3.163, -15.513], [-2.834, 8.043, -15.513], [-4.16, 5.429, -15.378], [-5.536, 2.657, -15.304], [-7.438, 10.203, -15.144], [-0.996, 0.559, -15.068], [-7.121, 5.106, -15.097], [-5.832, 7.746, -15.058], [-1.238, 5.676, -15.05], [-4.453, 10.466, -14.998], [-2.597, 2.94, -15.118], [1.698, 5.861, -14.863], [-10.077, 4.919, -14.655], [-8.022, 8.253, -12.811], [-4.311, 3.953, -12.828], [0.283, 7.798, -12.83], [-3.912, 8.349, -12.791], [-0.095, 4.007, -12.746], [-11.428, 3.967, -12.256], [-8.654, 4.072, -12.218], [-1.824, 8.073, -11.463], [-2.207, 3.963, -11.425], [-10.034, 7.74, -11.389], [-6.323, 4.141, -11.352], [-5.978, 8.353, -11.355], [2.308, 7.89, -11.344], [-2.029, 6.034, -9.927], [-6.008, 2.056, -9.872], [-2.002, 1.95, -9.869], [-6.044, 6.218, -9.863], [2.043, 5.819, -9.845], [-10.021, 5.724, -9.761], [-6.013, 10.374, -9.745], [-0.012, 5.997, -8.351], [-4.016, 6.049, -8.336], [-4.007, 2.007, -8.312], [-0.021, 1.986, -8.274], [-3.976, 10.054, -8.268], [-8.002, 6.029, -8.252], [-8.033, 10.028, -8.243], [-0.016, 8.009, -7.028], [-3.994, 4.027, -7.026], [0.004, 4.021, -7.009], [-4.016, 8.027, -7.0], [-8.021, 8.027, -6.958], [-7.976, 4.02, -6.96], [3.974, 8.022, -6.956], [-10.025, 4.013, -5.703], [1.997, 4.017, -5.692], [-5.976, 4.015, -5.687], [-6.009, 8.02, -5.687], [1.968, 8.023, -5.689], [-1.999, 4.015, -5.709], [-2.009, 8.021, -5.708], [-6.018, 10.03, -4.14], [-10.03, 6.018, -4.14], [-2.006, 10.03, -4.14], [-6.018, 6.018, -4.14], [2.006, 6.018, -4.14], [-2.006, 2.006, -4.14], [-2.006, 6.018, -4.14], [-4.012, 10.03, -2.588], [-8.024, 6.018, -2.588], [-4.012, 2.006, -2.588], [-4.012, 6.018, -2.588], [-8.024, 10.03, -2.588], [0.0, 2.006, -2.588], [0.0, 6.018, -2.588], [-8.024, 4.012, -1.294], [-8.024, 8.024, -1.294], [-4.012, 4.012, -1.294], [-4.012, 8.024, -1.294], [0.0, 0.0, -1.294], [0.0, 4.012, -1.294], [0.0, 8.024, -1.294], [-10.03, 4.012, 0.0], [2.006, 4.012, 0.0], [-6.018, 4.012, 0.0], [-6.018, 8.024, 0.0], [2.006, 8.024, 0.0], [-2.006, 4.012, 0.0], [-2.006, 8.024, 0.0], [-6.018, 10.03, 1.552], [-10.03, 6.018, 1.552], [-2.006, 10.03, 1.552], [-6.018, 6.018, 1.552], [2.006, 6.018, 1.552], [-2.006, 2.006, 1.552], [-2.006, 6.018, 1.552], [-4.012, 10.03, 3.104], [-8.024, 6.018, 3.104], [-4.012, 2.006, 3.104], [-4.012, 6.018, 3.104], [-8.024, 10.03, 3.104], [0.0, 2.006, 3.104], [0.0, 6.018, 3.104], [-8.024, 4.012, 4.398], [-8.024, 8.024, 4.398], [-4.012, 4.012, 4.398], [-4.012, 8.024, 4.398], [0.0, 0.0, 4.398], [0.0, 4.012, 4.398], [0.0, 8.024, 4.398], [-10.028, 4.006, 5.695], [2.004, 4.005, 5.699], [-6.018, 4.008, 5.699], [-6.018, 8.019, 5.698], [2.003, 8.021, 5.693], [-2.006, 4.006, 5.697], [-2.007, 8.025, 5.694], [-2.006, 6.018, 7.248], [1.996, 6.015, 7.251], [-6.014, 10.025, 7.258], [-10.036, 6.007, 7.258], [-6.017, 2.002, 7.262], [-2.013, 1.998, 7.258], [-6.021, 6.012, 7.259], [-8.03, 10.03, 8.798], [-0.008, 6.023, 8.807], [-4.007, 6.008, 8.806], [-8.028, 6.007, 8.811], [-4.011, 10.015, 8.817], [-0.009, 1.971, 8.809], [-4.014, 2.008, 8.82], [-0.018, 3.993, 10.078], [-8.03, 8.028, 10.094], [-3.999, 8.001, 10.118], [0.006, 8.029, 10.131], [-8.031, 3.999, 10.117], [-4.014, 4.017, 10.126], [-8.037, 12.007, 10.142], [-6.022, 8.019, 11.383], [1.985, 4.019, 11.352], [-2.003, 8.013, 11.431], [-1.999, 3.989, 11.405], [-6.027, 4.02, 11.421], [-10.031, 3.974, 11.428], [1.996, 7.997, 11.464], [-10.163, 6.034, 12.791], [-1.974, 10.032, 12.856], [-1.791, 5.987, 12.863], [-6.207, 6.037, 12.861], [-5.928, 9.988, 12.882], [1.812, 5.958, 12.891], [-1.992, 2.005, 12.893], [0.142, 1.079, 15.057], [-7.561, 8.073, 15.065], [-4.357, 3.315, 15.064], [-4.649, 8.332, 15.199], [-0.078, 6.222, 15.272], [-7.32, 3.008, 15.395], [1.524, 3.803, 15.255], [-8.907, 5.387, 15.437], [-1.439, 3.56, 15.417], [-1.734, 8.555, 15.411], [1.197, 8.862, 15.513], [-3.102, 5.936, 15.64], [2.909, 6.491, 15.592], [-6.244, 10.782, 15.632], [-5.982, 5.651, 15.747], [-9.008, 7.08, 18.004], [-7.699, 9.713, 18.17], [1.381, 5.487, 18.087], [-1.555, 5.209, 18.144], [-10.365, 4.435, 18.277], [2.751, 8.149, 18.293], [-0.245, 7.88, 18.234], [-3.168, 7.61, 18.449], [-6.082, 7.361, 18.418], [0.055, 2.746, 17.946], [-2.925, 2.533, 18.09], [-5.832, 2.267, 18.027], [-4.748, 9.959, 18.066], [-4.48, 4.917, 18.461], [-7.435, 4.688, 18.257]]}}, {"contact_face": "(10-10)", "contact_strains_percent": [-1.8, -4.3], "area_angstrom2": 64.4, "formula": "Al16Cd40In16P36", "electron_barrier_eV": 1.51, "hole_barrier_eV": 0.73, "interface_energy_J_per_m2": 0.46, "k_mesh": [4, 4, 1], "largest_force_eV_per_angstrom": 0.037, "relaxation_settled": true, "thickest_mixed_layer_angstrom": 0.0, "contact_atoms": 40, "contact_atoms_over_3.6_angstrom_from_the_semiconductors": 32, "structure_from_the_learned_potential": {"lattice_angstrom": [[8.024, 0.0, 0.0], [0.0, 8.024, 0.0], [2.27, 0.221, 38.436]], "species": ["Cd", "Cd", "Cd", "Cd", "Cd", "Cd", "Cd", "Cd", "Cd", "Cd", "Cd", "Cd", "P", "P", "P", "P", "In", "In", "In", "In", "P", "P", "P", "P", "Al", "Al", "Al", "Al", "P", "P", "P", "P", "In", "In", "In", "In", "P", "P", "P", "P", "Al", "Al", "Al", "Al", "P", "P", "P", "P", "In", "In", "In", "In", "P", "P", "P", "P", "Al", "Al", "Al", "Al", "P", "P", "P", "P", "In", "In", "In", "In", "P", "P", "P", "P", "Al", "Al", "Al", "Al", "P", "P", "P", "P", "Cd", "Cd", "Cd", "Cd", "Cd", "Cd", "Cd", "Cd", "Cd", "Cd", "Cd", "Cd", "Cd", "Cd", "Cd", "Cd", "Cd", "Cd", "Cd", "Cd", "Cd", "Cd", "Cd", "Cd", "Cd", "Cd", "Cd", "Cd"], "cartesian_positions_angstrom": [[4.542, 1.833, -15.178], [0.53, 5.844, -15.177], [2.127, 3.424, -15.068], [6.139, 7.437, -15.068], [7.444, 2.12, -15.11], [3.433, 6.131, -15.109], [1.837, 0.523, -15.178], [5.849, 4.536, -15.179], [4.024, 7.998, -12.859], [4.023, 4.011, -12.867], [0.013, 3.983, -12.859], [0.011, 0.002, -12.866], [2.02, 4.024, -11.383], [6.031, 0.012, -11.383], [2.013, 8.034, -11.394], [6.025, 4.022, -11.395], [2.004, 6.033, -9.855], [6.019, 6.026, -9.858], [2.008, 2.015, -9.858], [6.016, 2.02, -9.855], [4.014, 6.025, -8.285], [8.025, 2.012, -8.283], [-0.0, 6.023, -8.282], [4.012, 2.011, -8.281], [8.026, 4.018, -6.994], [0.002, 8.029, -6.994], [4.014, 4.019, -6.996], [4.015, 0.006, -6.994], [6.02, 0.001, -5.687], [6.02, 4.012, -5.689], [2.008, 0.001, -5.69], [2.009, 4.012, -5.689], [6.018, 6.018, -4.14], [6.018, 2.006, -4.14], [2.006, 6.018, -4.14], [2.006, 2.006, -4.14], [0.0, 6.018, -2.588], [0.0, 2.006, -2.588], [4.012, 6.018, -2.588], [4.012, 2.006, -2.588], [0.0, 0.0, -1.294], [8.024, 4.012, -1.294], [4.012, 8.024, -1.294], [4.012, 4.012, -1.294], [6.018, 0.0, 0.0], [6.018, 4.012, 0.0], [2.006, 0.0, 0.0], [2.006, 4.012, 0.0], [6.018, 6.018, 1.552], [6.018, 2.006, 1.552], [2.006, 6.018, 1.552], [2.006, 2.006, 1.552], [0.0, 6.018, 3.104], [0.0, 2.006, 3.104], [4.012, 6.018, 3.104], [4.012, 2.006, 3.104], [0.0, 0.0, 4.398], [8.024, 4.012, 4.398], [4.012, 8.024, 4.398], [4.012, 4.012, 4.398], [6.017, -0.007, 5.684], [6.017, 4.007, 5.685], [2.005, -0.005, 5.687], [2.006, 4.005, 5.686], [2.001, 6.01, 7.255], [6.014, 1.999, 7.253], [2.002, 2.0, 7.258], [6.015, 6.012, 7.256], [8.019, 1.993, 8.802], [4.01, 6.006, 8.801], [-0.002, 6.004, 8.801], [4.012, 1.994, 8.801], [4.01, 3.998, 10.111], [8.022, 3.998, 10.114], [0.0, 8.009, 10.111], [4.01, 8.01, 10.114], [2.006, 3.992, 11.396], [6.018, 8.002, 11.394], [6.016, 3.997, 11.4], [2.004, -0.016, 11.401], [2.028, 6.001, 12.883], [6.04, 1.989, 12.882], [2.013, 1.982, 12.892], [6.025, 5.993, 12.892], [6.608, -0.127, 15.068], [2.596, 3.885, 15.069], [4.163, 1.443, 15.196], [0.152, 5.455, 15.196], [3.922, 6.557, 15.146], [7.934, 2.545, 15.146], [1.492, 0.112, 15.21], [5.503, 4.124, 15.21], [5.916, 0.908, 17.852], [3.881, 2.882, 17.897], [7.892, 6.893, 17.897], [1.904, 4.92, 17.852], [6.969, 3.876, 17.866], [4.916, 5.841, 17.931], [0.904, 1.828, 17.93], [2.957, 7.888, 17.867], [5.371, 2.358, 20.575], [3.332, 4.336, 20.58], [7.345, 8.347, 20.58], [1.359, 6.371, 20.575], [6.415, 5.339, 20.539], [4.368, 7.308, 20.603], [8.38, 3.296, 20.602], [2.404, 1.328, 20.538]]}, "structure_relaxed_in_r2scan": {"lattice_angstrom": [[8.024, 0.0, 0.0], [0.0, 8.024, 0.0], [1.874, -0.173, 38.768]], "species": ["Cd", "Cd", "Cd", "Cd", "Cd", "Cd", "Cd", "Cd", "Cd", "Cd", "Cd", "Cd", "P", "P", "P", "P", "In", "In", "In", "In", "P", "P", "P", "P", "Al", "Al", "Al", "Al", "P", "P", "P", "P", "In", "In", "In", "In", "P", "P", "P", "P", "Al", "Al", "Al", "Al", "P", "P", "P", "P", "In", "In", "In", "In", "P", "P", "P", "P", "Al", "Al", "Al", "Al", "P", "P", "P", "P", "In", "In", "In", "In", "P", "P", "P", "P", "Al", "Al", "Al", "Al", "P", "P", "P", "P", "Cd", "Cd", "Cd", "Cd", "Cd", "Cd", "Cd", "Cd", "Cd", "Cd", "Cd", "Cd", "Cd", "Cd", "Cd", "Cd", "Cd", "Cd", "Cd", "Cd", "Cd", "Cd", "Cd", "Cd", "Cd", "Cd", "Cd", "Cd"], "cartesian_positions_angstrom": [[4.528, 1.854, -15.185], [0.516, 5.866, -15.185], [2.074, 3.405, -15.029], [6.085, 7.417, -15.029], [7.424, 2.075, -15.136], [3.412, 6.087, -15.136], [1.856, 0.511, -15.094], [5.868, 4.523, -15.094], [3.997, 8.003, -12.857], [4.003, 3.971, -12.843], [-0.015, 3.99, -12.857], [-0.009, -0.04, -12.843], [1.993, 4.003, -11.4], [6.004, -0.009, -11.4], [1.997, 8.025, -11.399], [6.009, 4.013, -11.399], [2.003, 6.015, -9.865], [6.013, 6.015, -9.856], [2.001, 2.004, -9.856], [6.016, 2.003, -9.865], [4.007, 6.017, -8.3], [8.018, 2.005, -8.3], [-0.001, 6.016, -8.302], [4.011, 2.005, -8.302], [8.021, 4.011, -6.999], [-0.002, 8.022, -6.999], [4.01, 4.011, -6.999], [4.01, -0.001, -6.999], [6.016, -0.001, -5.695], [6.016, 4.012, -5.694], [2.004, -0.0, -5.695], [2.004, 4.011, -5.694], [6.018, 6.018, -4.14], [6.018, 2.006, -4.14], [2.006, 6.018, -4.14], [2.006, 2.006, -4.14], [0.0, 6.018, -2.588], [0.0, 2.006, -2.588], [4.012, 6.018, -2.588], [4.012, 2.006, -2.588], [0.0, 0.0, -1.294], [8.024, 4.012, -1.294], [4.012, 8.024, -1.294], [4.012, 4.012, -1.294], [6.018, 0.0, 0.0], [6.018, 4.012, 0.0], [2.006, 0.0, 0.0], [2.006, 4.012, 0.0], [6.018, 6.018, 1.552], [6.018, 2.006, 1.552], [2.006, 6.018, 1.552], [2.006, 2.006, 1.552], [0.0, 6.018, 3.104], [0.0, 2.006, 3.104], [4.012, 6.018, 3.104], [4.012, 2.006, 3.104], [0.0, 0.0, 4.398], [8.024, 4.012, 4.398], [4.012, 8.024, 4.398], [4.012, 4.012, 4.398], [6.021, 0.007, 5.693], [6.02, 4.019, 5.693], [2.009, 0.007, 5.693], [2.009, 4.019, 5.693], [2.019, 6.026, 7.24], [6.031, 2.014, 7.24], [2.019, 2.014, 7.24], [6.031, 6.026, 7.24], [8.039, 2.024, 8.784], [4.027, 6.036, 8.784], [0.015, 6.031, 8.784], [4.027, 2.019, 8.784], [4.027, 4.029, 10.078], [8.041, 4.029, 10.088], [0.016, 8.04, 10.078], [4.029, 8.041, 10.088], [2.03, 4.041, 11.376], [6.042, 8.053, 11.376], [6.032, 4.036, 11.372], [2.02, 0.024, 11.372], [2.069, 6.054, 12.841], [6.081, 2.042, 12.841], [2.059, 2.029, 12.824], [6.07, 6.041, 12.824], [6.686, -0.035, 14.966], [2.674, 3.976, 14.967], [4.234, 1.531, 15.199], [0.222, 5.543, 15.199], [4.004, 6.643, 15.141], [8.015, 2.632, 15.141], [1.561, 0.182, 15.081], [5.573, 4.194, 15.08], [5.979, 0.922, 17.959], [3.949, 2.899, 18.048], [7.96, 6.911, 18.048], [1.967, 4.934, 17.96], [6.996, 3.947, 17.945], [4.93, 5.895, 18.041], [0.918, 1.883, 18.041], [2.984, 7.958, 17.946], [5.168, 2.116, 20.797], [3.24, 4.199, 20.746], [7.252, 8.21, 20.746], [1.156, 6.128, 20.797], [6.25, 5.21, 20.72], [4.152, 7.138, 20.815], [8.164, 3.126, 20.815], [2.238, 1.198, 20.72]]}}, {"contact_face": "(0001)", "contact_strains_percent": [6.4, -0.7], "area_angstrom2": 96.6, "formula": "Al24Cd60In24P54", "electron_barrier_eV": 1.66, "hole_barrier_eV": 0.57, "interface_energy_J_per_m2": 0.5, "k_mesh": [4, 4, 1], "largest_force_eV_per_angstrom": 0.044, "relaxation_settled": true, "thickest_mixed_layer_angstrom": 0.0, "contact_atoms": 60, "contact_atoms_over_3.6_angstrom_from_the_semiconductors": 48, "structure_from_the_learned_potential": {"lattice_angstrom": [[4.012, 8.024, 0.0], [-8.024, 8.024, 0.0], [-1.307, 0.081, 38.614]], "species": ["Cd", "Cd", "Cd", "Cd", "Cd", "Cd", "Cd", "Cd", "Cd", "Cd", "Cd", "Cd", "Cd", "Cd", "Cd", "Cd", "Cd", "Cd", "P", "P", "P", "P", "P", "P", "In", "In", "In", "In", "In", "In", "P", "P", "P", "P", "P", "P", "Al", "Al", "Al", "Al", "Al", "Al", "P", "P", "P", "P", "P", "P", "In", "In", "In", "In", "In", "In", "P", "P", "P", "P", "P", "P", "Al", "Al", "Al", "Al", "Al", "Al", "P", "P", "P", "P", "P", "P", "In", "In", "In", "In", "In", "In", "P", "P", "P", "P", "P", "P", "Al", "Al", "Al", "Al", "Al", "Al", "P", "P", "P", "P", "P", "P", "In", "In", "In", "In", "In", "In", "P", "P", "P", "P", "P", "P", "Al", "Al", "Al", "Al", "Al", "Al", "P", "P", "P", "P", "P", "P", "Cd", "Cd", "Cd", "Cd", "Cd", "Cd", "Cd", "Cd", "Cd", "Cd", "Cd", "Cd", "Cd", "Cd", "Cd", "Cd", "Cd", "Cd", "Cd", "Cd", "Cd", "Cd", "Cd", "Cd", "Cd", "Cd", "Cd", "Cd", "Cd", "Cd", "Cd", "Cd", "Cd", "Cd", "Cd", "Cd", "Cd", "Cd", "Cd", "Cd", "Cd", "Cd"], "cartesian_positions_angstrom": [[-3.885, 7.231, -15.53], [-4.344, 12.817, -15.513], [0.745, 4.731, -15.508], [-0.941, 7.308, -15.398], [-6.851, 7.353, -15.367], [-1.379, 12.703, -15.27], [0.361, 10.036, -15.198], [-0.619, 2.024, -15.133], [-2.252, 4.678, -15.15], [2.083, 7.333, -15.044], [-2.644, 9.986, -15.074], [-5.632, 10.086, -15.0], [-0.021, 0.109, -12.829], [0.029, 11.907, -12.829], [0.048, 8.162, -12.824], [-3.99, 11.774, -12.856], [-4.009, 8.281, -12.864], [-0.018, 3.852, -12.84], [-6.01, 12.042, -11.418], [-6.012, 8.05, -11.408], [-1.994, 8.047, -11.415], [-1.996, 12.02, -11.397], [-1.997, 4.005, -11.352], [2.017, 8.057, -11.328], [-6.019, 6.028, -9.892], [-2.011, 6.047, -9.874], [2.01, 6.01, -9.862], [-6.029, 10.049, -9.856], [-1.995, 10.029, -9.843], [-2.007, 2.028, -9.794], [-4.018, 6.027, -8.3], [-4.003, 14.046, -8.295], [-0.002, 6.025, -8.292], [-4.015, 10.035, -8.288], [0.013, 2.017, -8.257], [-0.009, 10.036, -8.253], [-4.013, 8.029, -7.003], [-4.005, 12.042, -7.002], [-4.004, 16.047, -6.993], [-4.014, 4.03, -6.991], [0.004, 4.029, -6.986], [0.002, 8.021, -6.985], [-2.006, 12.038, -5.687], [-6.012, 8.022, -5.687], [2.015, 4.016, -5.689], [2.012, 8.021, -5.688], [-2.006, 4.015, -5.688], [-2.01, 8.021, -5.69], [-2.006, 10.03, -4.14], [-6.018, 6.018, -4.14], [-6.018, 10.03, -4.14], [2.006, 6.018, -4.14], [2.006, 10.03, -4.14], [-2.006, 6.018, -4.14], [0.0, 10.03, -2.588], [-4.012, 6.018, -2.588], [-4.012, 10.03, -2.588], [-4.012, 14.041, -2.588], [0.0, 2.006, -2.588], [0.0, 6.018, -2.588], [0.0, 12.035, -1.294], [-4.012, 8.024, -1.294], [-4.012, 12.035, -1.294], [0.0, 0.0, -1.294], [0.0, 4.012, -1.294], [0.0, 8.024, -1.294], [-2.006, 12.035, 0.0], [-6.018, 8.024, 0.0], [2.006, 4.012, 0.0], [2.006, 8.024, 0.0], [-2.006, 4.012, 0.0], [-2.006, 8.024, 0.0], [-2.006, 10.03, 1.552], [-6.018, 6.018, 1.552], [-6.018, 10.03, 1.552], [2.006, 6.018, 1.552], [2.006, 10.03, 1.552], [-2.006, 6.018, 1.552], [0.0, 10.03, 3.104], [-4.012, 6.018, 3.104], [-4.012, 10.03, 3.104], [-4.012, 14.041, 3.104], [0.0, 2.006, 3.104], [0.0, 6.018, 3.104], [0.0, 12.035, 4.398], [-4.012, 8.024, 4.398], [-4.012, 12.035, 4.398], [0.0, 0.0, 4.398], [0.0, 4.012, 4.398], [0.0, 8.024, 4.398], [-2.006, 12.034, 5.688], [-6.017, 8.015, 5.684], [2.006, 4.006, 5.689], [2.007, 8.012, 5.679], [-2.005, 4.007, 5.69], [-2.008, 8.017, 5.68], [-2.003, 1.99, 7.247], [-2.014, 10.021, 7.248], [-2.014, 6.019, 7.256], [2.004, 6.015, 7.257], [-6.023, 10.018, 7.253], [-6.021, 6.016, 7.261], [-0.001, 10.004, 8.778], [-0.005, 6.02, 8.796], [-4.015, 14.035, 8.808], [-4.016, 10.021, 8.797], [-0.002, 1.967, 8.799], [-4.016, 6.03, 8.809], [0.002, 3.993, 10.068], [-0.001, 12.013, 10.067], [-4.014, 12.025, 10.106], [0.001, 8.021, 10.126], [-4.016, 8.038, 10.139], [-4.008, 16.02, 10.148], [-2.006, 3.974, 11.333], [-1.99, 12.014, 11.362], [1.987, 3.985, 11.367], [-2.004, 8.034, 11.424], [2.0, 8.006, 11.434], [-6.014, 8.016, 11.452], [-2.037, 5.96, 12.802], [1.868, 5.967, 12.862], [-1.963, 10.048, 12.894], [-5.826, 5.965, 12.862], [-1.961, 2.02, 12.869], [-6.159, 10.046, 12.901], [-3.958, 11.966, 15.127], [-0.962, 11.952, 15.115], [-0.206, 1.265, 15.161], [-3.719, 6.675, 15.108], [1.066, 3.992, 15.149], [-0.558, 6.677, 15.194], [-1.952, 3.986, 15.201], [0.693, 9.324, 15.384], [-5.232, 9.292, 15.536], [-2.705, 14.671, 15.497], [2.404, 6.696, 15.545], [-2.292, 9.248, 15.609], [-3.894, 10.126, 18.14], [-2.217, 7.374, 17.964], [-0.538, 4.758, 17.824], [-6.945, 10.147, 18.018], [-5.204, 7.427, 18.015], [-3.577, 4.742, 17.813], [-1.889, 2.095, 18.03], [-4.221, 15.52, 18.073], [-2.535, 12.736, 17.949], [-0.853, 10.107, 18.13], [0.764, 7.461, 18.028], [-5.53, 12.762, 17.947], [-3.932, 11.905, 20.675], [-2.303, 9.247, 20.731], [-0.606, 6.581, 20.578], [1.056, 3.902, 20.562], [-5.33, 9.282, 20.718], [-3.596, 6.52, 20.558], [-1.962, 3.886, 20.551], [-0.284, 1.275, 20.781], [-6.626, 6.542, 20.563], [-0.913, 11.91, 20.674], [0.729, 9.229, 20.873], [2.384, 6.612, 20.592]]}, "structure_relaxed_in_r2scan": {"lattice_angstrom": [[4.012, 8.024, 0.0], [-8.024, 8.024, 0.0], [-1.315, 0.1, 38.467]], "species": ["Cd", "Cd", "Cd", "Cd", "Cd", "Cd", "Cd", "Cd", "Cd", "Cd", "Cd", "Cd", "Cd", "Cd", "Cd", "Cd", "Cd", "Cd", "P", "P", "P", "P", "P", "P", "In", "In", "In", "In", "In", "In", "P", "P", "P", "P", "P", "P", "Al", "Al", "Al", "Al", "Al", "Al", "P", "P", "P", "P", "P", "P", "In", "In", "In", "In", "In", "In", "P", "P", "P", "P", "P", "P", "Al", "Al", "Al", "Al", "Al", "Al", "P", "P", "P", "P", "P", "P", "In", "In", "In", "In", "In", "In", "P", "P", "P", "P", "P", "P", "Al", "Al", "Al", "Al", "Al", "Al", "P", "P", "P", "P", "P", "P", "In", "In", "In", "In", "In", "In", "P", "P", "P", "P", "P", "P", "Al", "Al", "Al", "Al", "Al", "Al", "P", "P", "P", "P", "P", "P", "Cd", "Cd", "Cd", "Cd", "Cd", "Cd", "Cd", "Cd", "Cd", "Cd", "Cd", "Cd", "Cd", "Cd", "Cd", "Cd", "Cd", "Cd", "Cd", "Cd", "Cd", "Cd", "Cd", "Cd", "Cd", "Cd", "Cd", "Cd", "Cd", "Cd", "Cd", "Cd", "Cd", "Cd", "Cd", "Cd", "Cd", "Cd", "Cd", "Cd", "Cd", "Cd"], "cartesian_positions_angstrom": [[-3.871, 7.223, -15.47], [-4.32, 12.79, -15.478], [0.753, 4.721, -15.49], [-0.924, 7.285, -15.376], [-6.86, 7.333, -15.34], [-1.362, 12.697, -15.263], [0.366, 10.013, -15.184], [-0.607, 2.01, -15.152], [-2.258, 4.656, -15.165], [2.082, 7.328, -15.037], [-2.647, 9.988, -15.069], [-5.65, 10.095, -14.957], [-0.014, 0.09, -12.816], [0.018, 11.927, -12.834], [0.024, 8.187, -12.798], [-3.996, 11.729, -12.822], [-4.015, 8.375, -12.839], [-0.023, 3.852, -12.826], [-6.018, 12.04, -11.417], [-6.009, 8.042, -11.406], [-2.014, 8.038, -11.408], [-1.995, 12.022, -11.399], [-2.009, 4.007, -11.369], [2.013, 8.043, -11.346], [-6.012, 6.022, -9.88], [-2.014, 6.038, -9.864], [2.01, 6.007, -9.855], [-6.036, 10.044, -9.851], [-1.986, 10.025, -9.838], [-2.006, 2.021, -9.807], [-4.017, 6.023, -8.303], [-4.002, 14.04, -8.307], [-0.004, 6.02, -8.303], [-4.014, 10.034, -8.304], [0.006, 2.011, -8.273], [-0.002, 10.032, -8.267], [-4.014, 8.029, -7.003], [-4.008, 12.037, -7.002], [-4.009, 16.041, -6.995], [-4.013, 4.024, -6.991], [0.001, 4.022, -6.99], [0.001, 8.017, -6.99], [-2.007, 12.037, -5.696], [-6.016, 8.024, -5.697], [2.01, 4.015, -5.698], [2.009, 8.022, -5.696], [-2.006, 4.015, -5.695], [-2.009, 8.023, -5.698], [-2.006, 10.03, -4.14], [-6.018, 6.018, -4.14], [-6.018, 10.03, -4.14], [2.006, 6.018, -4.14], [2.006, 10.03, -4.14], [-2.006, 6.018, -4.14], [0.0, 10.03, -2.588], [-4.012, 6.018, -2.588], [-4.012, 10.03, -2.588], [-4.012, 14.041, -2.588], [0.0, 2.006, -2.588], [0.0, 6.018, -2.588], [0.0, 12.035, -1.294], [-4.012, 8.024, -1.294], [-4.012, 12.035, -1.294], [0.0, 0.0, -1.294], [0.0, 4.012, -1.294], [0.0, 8.024, -1.294], [-2.006, 12.035, 0.0], [-6.018, 8.024, 0.0], [2.006, 4.012, 0.0], [2.006, 8.024, 0.0], [-2.006, 4.012, 0.0], [-2.006, 8.024, 0.0], [-2.006, 10.03, 1.552], [-6.018, 6.018, 1.552], [-6.018, 10.03, 1.552], [2.006, 6.018, 1.552], [2.006, 10.03, 1.552], [-2.006, 6.018, 1.552], [0.0, 10.03, 3.104], [-4.012, 6.018, 3.104], [-4.012, 10.03, 3.104], [-4.012, 14.041, 3.104], [0.0, 2.006, 3.104], [0.0, 6.018, 3.104], [0.0, 12.035, 4.398], [-4.012, 8.024, 4.398], [-4.012, 12.035, 4.398], [0.0, 0.0, 4.398], [0.0, 4.012, 4.398], [0.0, 8.024, 4.398], [-2.006, 12.037, 5.703], [-6.017, 8.017, 5.701], [2.006, 4.007, 5.704], [2.007, 8.013, 5.694], [-2.005, 4.01, 5.704], [-2.007, 8.02, 5.696], [-1.998, 1.992, 7.246], [-2.01, 10.024, 7.249], [-2.01, 6.021, 7.259], [2.007, 6.014, 7.259], [-6.018, 10.02, 7.257], [-6.016, 6.016, 7.266], [0.003, 10.011, 8.791], [-0.001, 6.016, 8.815], [-4.014, 14.03, 8.827], [-4.01, 10.029, 8.816], [0.0, 1.968, 8.813], [-4.01, 6.028, 8.827], [0.0, 3.988, 10.082], [0.007, 12.013, 10.082], [-4.012, 12.025, 10.127], [0.004, 8.026, 10.124], [-4.016, 8.042, 10.14], [-4.004, 16.02, 10.15], [-2.001, 3.97, 11.369], [-1.979, 12.03, 11.386], [1.983, 3.97, 11.394], [-2.0, 8.035, 11.434], [2.003, 8.015, 11.444], [-6.01, 8.024, 11.462], [-2.066, 5.974, 12.807], [1.787, 5.969, 12.831], [-1.953, 10.054, 12.874], [-5.805, 5.983, 12.87], [-1.993, 2.01, 12.888], [-6.239, 10.037, 12.91], [-3.928, 11.948, 15.179], [-0.93, 11.956, 15.115], [-0.192, 1.265, 15.219], [-3.705, 6.642, 15.19], [1.07, 3.991, 15.172], [-0.546, 6.649, 15.237], [-1.946, 3.982, 15.196], [0.677, 9.321, 15.408], [-5.212, 9.272, 15.527], [-2.725, 14.659, 15.502], [2.402, 6.698, 15.521], [-2.301, 9.251, 15.58], [-3.88, 10.13, 18.117], [-2.219, 7.396, 17.943], [-0.54, 4.767, 17.836], [-6.934, 10.147, 18.004], [-5.221, 7.435, 17.973], [-3.584, 4.753, 17.849], [-1.889, 2.098, 17.984], [-4.233, 15.524, 18.056], [-2.548, 12.753, 17.943], [-0.862, 10.121, 18.081], [0.768, 7.467, 18.011], [-5.541, 12.771, 17.919], [-3.955, 11.9, 20.626], [-2.298, 9.25, 20.669], [-0.612, 6.602, 20.521], [1.058, 3.904, 20.519], [-5.326, 9.262, 20.643], [-3.619, 6.534, 20.503], [-1.961, 3.898, 20.475], [-0.271, 1.259, 20.697], [-6.642, 6.553, 20.515], [-0.933, 11.909, 20.611], [0.733, 9.236, 20.773], [2.371, 6.622, 20.53]]}}, {"contact_face": "(0001)", "contact_strains_percent": [4.6, -6.8], "area_angstrom2": 96.6, "formula": "Al24Cd62In24P54", "electron_barrier_eV": 1.64, "hole_barrier_eV": 0.59, "interface_energy_J_per_m2": 0.47, "k_mesh": [4, 2, 1], "largest_force_eV_per_angstrom": 0.075, "relaxation_settled": true, "thickest_mixed_layer_angstrom": 0.0, "contact_atoms": 62, "contact_atoms_over_3.6_angstrom_from_the_semiconductors": 47, "structure_from_the_learned_potential": {"lattice_angstrom": [[-8.024, 0.0, 0.0], [-4.012, -12.035, 0.0], [2.743, -0.826, 38.952]], "species": ["Cd", "Cd", "Cd", "Cd", "Cd", "Cd", "Cd", "Cd", "Cd", "Cd", "Cd", "Cd", "Cd", "Cd", "Cd", "Cd", "Cd", "Cd", "P", "P", "P", "P", "P", "P", "In", "In", "In", "In", "In", "In", "P", "P", "P", "P", "P", "P", "Al", "Al", "Al", "Al", "Al", "Al", "P", "P", "P", "P", "P", "P", "In", "In", "In", "In", "In", "In", "P", "P", "P", "P", "P", "P", "Al", "Al", "Al", "Al", "Al", "Al", "P", "P", "P", "P", "P", "P", "In", "In", "In", "In", "In", "In", "P", "P", "P", "P", "P", "P", "Al", "Al", "Al", "Al", "Al", "Al", "P", "P", "P", "P", "P", "P", "In", "In", "In", "In", "In", "In", "P", "P", "P", "P", "P", "P", "Al", "Al", "Al", "Al", "Al", "Al", "P", "P", "P", "P", "P", "P", "Cd", "Cd", "Cd", "Cd", "Cd", "Cd", "Cd", "Cd", "Cd", "Cd", "Cd", "Cd", "Cd", "Cd", "Cd", "Cd", "Cd", "Cd", "Cd", "Cd", "Cd", "Cd", "Cd", "Cd", "Cd", "Cd", "Cd", "Cd", "Cd", "Cd", "Cd", "Cd", "Cd", "Cd", "Cd", "Cd", "Cd", "Cd", "Cd", "Cd", "Cd", "Cd", "Cd", "Cd"], "cartesian_positions_angstrom": [[-6.096, -7.479, -15.117], [-7.441, -2.056, -15.138], [-8.606, -5.966, -15.132], [-1.934, -0.539, -15.033], [-5.984, -4.579, -15.236], [-3.48, -6.092, -15.23], [-2.048, -3.47, -15.23], [-9.956, -8.581, -14.947], [-10.043, -11.54, -14.98], [-4.552, -1.988, -15.295], [-4.523, -9.977, -15.12], [-7.433, -10.077, -14.994], [-8.03, -3.989, -12.898], [-7.998, -8.019, -12.822], [-4.01, -3.996, -12.946], [-0.002, -0.048, -12.84], [-4.004, -8.008, -12.864], [-8.009, -12.008, -12.809], [-2.02, -4.003, -11.428], [-10.024, -8.012, -11.377], [-6.008, -3.992, -11.437], [-5.99, -8.013, -11.375], [-1.991, 0.002, -11.351], [-6.022, 0.002, -11.37], [-10.031, -10.018, -9.849], [-6.013, -5.982, -9.876], [-10.034, -5.991, -9.866], [-2.014, -2.025, -9.854], [-6.012, -10.016, -9.836], [-6.016, -2.017, -9.86], [-4.013, -6.006, -8.29], [-8.024, -10.018, -8.277], [-8.021, -6.001, -8.299], [-4.006, -10.021, -8.272], [-4.016, -2.009, -8.278], [-8.023, -2.013, -8.288], [-4.009, -12.037, -7.0], [-4.01, -4.011, -6.989], [-8.021, -4.009, -6.991], [-4.009, -8.01, -6.995], [-8.021, -12.031, -6.998], [-8.02, -8.006, -7.0], [-10.025, -8.02, -5.69], [-2.003, -4.012, -5.686], [-6.015, -8.022, -5.69], [-6.016, -4.012, -5.686], [-10.027, -12.037, -5.691], [-6.014, -12.036, -5.692], [-10.03, -10.03, -4.14], [-2.006, -6.018, -4.14], [-6.018, -10.03, -4.14], [-6.018, -6.018, -4.14], [-6.018, -2.006, -4.14], [-2.006, -2.006, -4.14], [-8.024, -10.03, -2.588], [-8.024, -6.018, -2.588], [-4.012, -10.03, -2.588], [-4.012, -6.018, -2.588], [-4.012, -2.006, -2.588], [-8.024, -2.006, -2.588], [-8.024, -8.024, -1.294], [-8.024, -4.012, -1.294], [-4.012, -8.024, -1.294], [-4.012, -4.012, -1.294], [-8.024, -12.035, -1.294], [0.0, 0.0, -1.294], [-10.03, -8.024, 0.0], [-2.006, -4.012, 0.0], [-6.018, -8.024, 0.0], [-6.018, -4.012, 0.0], [-10.03, -12.035, 0.0], [-6.018, -12.035, 0.0], [-10.03, -10.03, 1.552], [-2.006, -6.018, 1.552], [-6.018, -10.03, 1.552], [-6.018, -6.018, 1.552], [-6.018, -2.006, 1.552], [-2.006, -2.006, 1.552], [-8.024, -10.03, 3.104], [-8.024, -6.018, 3.104], [-4.012, -10.03, 3.104], [-4.012, -6.018, 3.104], [-4.012, -2.006, 3.104], [-8.024, -2.006, 3.104], [-8.024, -8.024, 4.398], [-8.024, -4.012, 4.398], [-4.012, -8.024, 4.398], [-4.012, -4.012, 4.398], [-8.024, -12.035, 4.398], [0.0, 0.0, 4.398], [-10.029, -8.027, 5.684], [-2.006, -4.02, 5.692], [-6.018, -8.034, 5.682], [-6.018, -4.018, 5.69], [-10.03, -12.037, 5.685], [-6.017, -12.048, 5.686], [-6.024, -6.03, 7.253], [-6.015, -10.038, 7.25], [-6.019, -2.006, 7.255], [-10.032, -6.028, 7.263], [-10.031, -10.029, 7.254], [-2.011, -2.013, 7.262], [-4.022, -6.042, 8.803], [-4.013, -10.03, 8.8], [-8.024, -6.043, 8.81], [-8.024, -2.012, 8.805], [-8.022, -10.033, 8.794], [-4.018, -2.01, 8.81], [-8.012, 0.0, 10.109], [-4.006, 0.007, 10.113], [-4.018, -8.04, 10.134], [-4.029, -4.033, 10.1], [-8.012, -8.049, 10.133], [-8.016, -4.026, 10.104], [-10.026, -8.07, 11.408], [-1.993, 0.033, 11.392], [-6.01, 0.009, 11.399], [-2.018, -4.03, 11.357], [-6.022, -4.045, 11.407], [-6.015, -8.057, 11.444], [-2.06, -1.992, 12.804], [-1.96, -6.043, 12.837], [-10.063, -10.055, 12.934], [-5.981, -10.051, 12.967], [-6.009, -2.014, 12.851], [-6.059, -6.045, 12.92], [-1.442, 0.0, 15.26], [-10.59, -12.023, 15.194], [-2.626, -3.985, 14.898], [-9.451, -8.098, 15.137], [-4.056, -1.49, 15.064], [-7.973, -10.592, 15.208], [-8.137, -5.49, 15.109], [-3.926, -6.57, 15.221], [-8.029, -2.548, 14.978], [-4.019, -9.47, 15.28], [-6.543, -7.965, 15.25], [-5.524, -4.086, 15.155], [-7.409, -3.984, 17.629], [-4.713, -3.031, 18.071], [-2.014, -2.075, 17.394], [-7.477, -1.306, 18.555], [-7.874, -6.781, 17.996], [-5.035, -5.85, 18.131], [-2.244, -4.926, 17.826], [-8.353, -9.554, 18.331], [-5.528, -8.684, 18.063], [-10.709, -7.736, 18.062], [-4.803, -0.23, 17.707], [-6.048, -11.5, 18.603], [-11.243, -10.538, 18.07], [-9.148, -3.346, 20.312], [-6.393, -2.56, 21.248], [-3.686, -1.502, 20.497], [-1.036, -0.724, 21.5], [-9.608, -6.155, 20.785], [-6.798, -5.28, 20.72], [-3.914, -4.294, 20.945], [-10.012, -8.969, 21.097], [-7.193, -8.053, 21.082], [-4.397, -7.105, 20.989], [-10.286, -11.788, 20.855], [-7.584, -10.846, 21.364], [-4.77, -9.926, 20.994]]}, "structure_relaxed_in_r2scan": {"lattice_angstrom": [[-8.024, 0.0, 0.0], [-4.012, -12.035, 0.0], [3.009, -0.718, 39.287]], "species": ["Cd", "Cd", "Cd", "Cd", "Cd", "Cd", "Cd", "Cd", "Cd", "Cd", "Cd", "Cd", "Cd", "Cd", "Cd", "Cd", "Cd", "Cd", "P", "P", "P", "P", "P", "P", "In", "In", "In", "In", "In", "In", "P", "P", "P", "P", "P", "P", "Al", "Al", "Al", "Al", "Al", "Al", "P", "P", "P", "P", "P", "P", "In", "In", "In", "In", "In", "In", "P", "P", "P", "P", "P", "P", "Al", "Al", "Al", "Al", "Al", "Al", "P", "P", "P", "P", "P", "P", "In", "In", "In", "In", "In", "In", "P", "P", "P", "P", "P", "P", "Al", "Al", "Al", "Al", "Al", "Al", "P", "P", "P", "P", "P", "P", "In", "In", "In", "In", "In", "In", "P", "P", "P", "P", "P", "P", "Al", "Al", "Al", "Al", "Al", "Al", "P", "P", "P", "P", "P", "P", "Cd", "Cd", "Cd", "Cd", "Cd", "Cd", "Cd", "Cd", "Cd", "Cd", "Cd", "Cd", "Cd", "Cd", "Cd", "Cd", "Cd", "Cd", "Cd", "Cd", "Cd", "Cd", "Cd", "Cd", "Cd", "Cd", "Cd", "Cd", "Cd", "Cd", "Cd", "Cd", "Cd", "Cd", "Cd", "Cd", "Cd", "Cd", "Cd", "Cd", "Cd", "Cd", "Cd", "Cd"], "cartesian_positions_angstrom": [[-6.073, -7.47, -15.117], [-7.468, -2.064, -15.116], [-8.595, -5.989, -15.136], [-1.969, -0.557, -14.984], [-5.997, -4.571, -15.308], [-3.478, -6.076, -15.162], [-2.067, -3.48, -15.102], [-9.97, -8.596, -14.931], [-10.046, -11.505, -14.9], [-4.58, -1.987, -15.212], [-4.534, -9.989, -15.118], [-7.427, -10.066, -14.995], [-8.042, -4.044, -12.882], [-8.012, -7.963, -12.831], [-4.028, -3.891, -12.887], [0.002, -0.06, -12.801], [-4.026, -8.064, -12.824], [-7.97, -12.056, -12.797], [-2.025, -4.012, -11.42], [-10.028, -8.014, -11.396], [-6.03, -4.012, -11.444], [-6.021, -8.017, -11.384], [-1.978, -0.021, -11.332], [-5.99, 0.006, -11.39], [-10.018, -10.021, -9.854], [-6.011, -5.996, -9.866], [-10.044, -6.002, -9.862], [-2.002, -2.042, -9.83], [-6.01, -10.026, -9.838], [-6.017, -2.022, -9.872], [-4.017, -6.012, -8.294], [-8.021, -10.025, -8.289], [-8.025, -6.011, -8.311], [-4.0, -10.024, -8.292], [-4.021, -2.015, -8.295], [-8.011, -2.015, -8.293], [-4.007, -12.038, -6.999], [-4.013, -4.013, -6.989], [-8.019, -4.017, -6.993], [-4.009, -8.018, -6.994], [-8.022, -12.038, -6.999], [-8.021, -8.015, -7.0], [-10.026, -8.021, -5.696], [-2.004, -4.011, -5.695], [-6.016, -8.022, -5.696], [-6.017, -4.014, -5.69], [-10.027, -12.035, -5.695], [-6.015, -12.037, -5.698], [-10.03, -10.03, -4.14], [-2.006, -6.018, -4.14], [-6.018, -10.03, -4.14], [-6.018, -6.018, -4.14], [-6.018, -2.006, -4.14], [-2.006, -2.006, -4.14], [-8.024, -10.03, -2.588], [-8.024, -6.018, -2.588], [-4.012, -10.03, -2.588], [-4.012, -6.018, -2.588], [-4.012, -2.006, -2.588], [-8.024, -2.006, -2.588], [-8.024, -8.024, -1.294], [-8.024, -4.012, -1.294], [-4.012, -8.024, -1.294], [-4.012, -4.012, -1.294], [-8.024, -12.035, -1.294], [0.0, 0.0, -1.294], [-10.03, -8.024, 0.0], [-2.006, -4.012, 0.0], [-6.018, -8.024, 0.0], [-6.018, -4.012, 0.0], [-10.03, -12.035, 0.0], [-6.018, -12.035, 0.0], [-10.03, -10.03, 1.552], [-2.006, -6.018, 1.552], [-6.018, -10.03, 1.552], [-6.018, -6.018, 1.552], [-6.018, -2.006, 1.552], [-2.006, -2.006, 1.552], [-8.024, -10.03, 3.104], [-8.024, -6.018, 3.104], [-4.012, -10.03, 3.104], [-4.012, -6.018, 3.104], [-4.012, -2.006, 3.104], [-8.024, -2.006, 3.104], [-8.024, -8.024, 4.398], [-8.024, -4.012, 4.398], [-4.012, -8.024, 4.398], [-4.012, -4.012, 4.398], [-8.024, -12.035, 4.398], [0.0, 0.0, 4.398], [-10.03, -8.024, 5.689], [-2.007, -4.016, 5.701], [-6.019, -8.026, 5.686], [-6.018, -4.01, 5.697], [-10.031, -12.033, 5.692], [-6.018, -12.042, 5.692], [-6.025, -6.025, 7.236], [-6.017, -10.031, 7.231], [-6.022, -2.0, 7.244], [-10.03, -6.028, 7.249], [-10.032, -10.025, 7.24], [-2.014, -2.008, 7.25], [-4.023, -6.044, 8.784], [-4.018, -10.021, 8.781], [-8.021, -6.033, 8.795], [-8.027, -1.998, 8.792], [-8.021, -10.03, 8.774], [-4.022, -2.0, 8.799], [-8.035, 0.016, 10.082], [-4.013, 0.018, 10.093], [-4.022, -8.035, 10.109], [-4.028, -4.033, 10.06], [-8.006, -8.045, 10.093], [-8.032, -4.013, 10.076], [-10.019, -8.061, 11.367], [-2.007, 0.049, 11.382], [-6.032, 0.03, 11.366], [-2.029, -4.021, 11.332], [-6.024, -4.036, 11.361], [-6.017, -8.071, 11.425], [-2.113, -1.982, 12.761], [-1.858, -6.04, 12.774], [-9.983, -10.024, 12.884], [-6.04, -10.049, 12.966], [-6.032, -2.006, 12.779], [-6.099, -6.041, 12.838], [-1.463, -0.003, 15.288], [-10.622, -12.026, 14.938], [-2.599, -3.999, 14.819], [-9.455, -8.082, 15.066], [-4.05, -1.492, 15.0], [-8.007, -10.595, 15.161], [-8.111, -5.481, 15.04], [-3.944, -6.586, 15.054], [-8.044, -2.545, 14.895], [-4.019, -9.492, 15.388], [-6.537, -7.985, 15.18], [-5.513, -4.074, 14.997], [-7.32, -3.971, 17.581], [-4.566, -3.055, 17.806], [-1.782, -2.049, 17.465], [-7.301, -1.39, 18.955], [-7.852, -6.771, 17.873], [-5.034, -5.81, 18.496], [-2.185, -4.893, 17.983], [-8.404, -9.548, 18.196], [-5.559, -8.652, 18.242], [-10.766, -7.734, 17.94], [-4.925, -0.217, 17.56], [-6.15, -11.478, 18.713], [-11.317, -10.614, 18.282], [-8.973, -3.348, 20.584], [-6.234, -2.569, 21.644], [-3.774, -1.473, 20.249], [-1.303, -0.745, 21.797], [-9.52, -6.182, 20.844], [-6.707, -5.303, 21.164], [-3.806, -4.242, 21.028], [-10.045, -9.011, 20.882], [-7.227, -8.087, 21.436], [-4.324, -7.104, 21.25], [-10.54, -11.785, 21.414], [-7.747, -10.902, 21.571], [-4.884, -9.938, 21.21]]}}], "notes_on_the_results": {"notes": ["in cells 1, 2, 3 and 4 the two interfaces together are rich in the semiconductor's anions, as the search could choose among a face's endings and add atoms; a real contact with fewer to draw on could have another barrier", "the search could add or remove atoms at the chemical potentials given, as if from a reservoir, and the interface energy includes what that gained; had the two crystals been their only source, with pure elements left over or the alloy's proportions shifted, the same cells would give 0.67 J/m², or less if those elements reacted in turn", "in cell 4 the thin contact has sheared, changed its structure or lost its order, as most atoms in its middle have left its crystal's sites, and the interface energy includes what that gained", "along (001) this ordered alloy is a stack of pure planes, and the search tried only three of each face's four endings, so which parent compound's layer meets the contact, and a surplus of up to a plane, may come from that limit or from only a slight preference"]}, "run_times": ["structure search with the learned potential PET-MAD, 4 runs (108 to 177 atoms): 664 to 1,248 s each on 16 vCPUs (AMD EPYC).", "r²SCAN relaxation in our DFT code, 4 runs (108 to 177 atoms): 160 to 573 s each on 16 vCPUs (AMD EPYC, Intel Xeon).", "r²SCAN single point in our DFT code (177 atoms): 1,587 s on 16 vCPUs (AMD EPYC).", "r²SCAN single point in our DFT code, 2 runs (108 to 164 atoms): 172 to 189 s each on 16 vCPUs (AMD EPYC).", "r²SCAN single point in our DFT code (162 atoms): 372 s on 60 vCPUs (Intel Xeon)."]}